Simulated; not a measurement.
{"material": "amorphous CaZrO₃ on 4H-SiC", "family": "amorphous insulators on GaN and silicon carbide", "design": {"channel": "4H-SiC", "host": "Zr", "guest": "Ca", "share": 0.5, "nitrogen": 0}, "what": "one cell of amorphous CaZrO₃", "formula": "Ca21Zr21O63", "method": "Quenched from the melt with the learned potential PET-MAD, which also gave the vibrations, and relaxed with its cell in r²SCAN (our DFT code). The gap with vibrations is from one snapshot, so its difference from the gap at rest is noisy. A gap is at Γ. It passes over one filled level for every 20 anions, and up to as many empty ones that are spread over fewer than ten atoms. The optical permittivity is from r²SCAN in VASP.", "check_against_measurements": {"summary": "Barriers for holes were compared with 18 photoemission values from three groups, mostly of simple oxides on GaN. A change of insulator within one group's values was 0.63 eV off, against 1.03 eV for predicting no change, but among the metal oxides alone it was hardly better than predicting no change. Barriers for electrons failed the same check (1.6 eV off, no better than no change), and oxynitrides, the interface's own dipole and the other properties are unchecked.", "properties": {"barrier for holes": {"bar": "missed, with an error in a change of 0.63 eV, where 0.5 was allowed and predicting no change gives 1.03", "least_change_taken_as_resolved": "0.65 eV"}}, "failed": {"barrier for electrons": "an error in a change of 1.63 eV, against a bar of 0.50 and 1.60 for predicting no change"}}, "known_limit": "Against 12 measured cases on GaN and SiC, ten of this method's conduction edges were within about 0.8 eV, as often high as low. MgO's was about 3 eV too low, and that of an oxide of Al and Ti 1.5 eV too high. So a change in the barrier for electrons between insulators was no better than predicting none.", "caveats": ["By our own rule, a cell is partly crystallised if its cations' strongest Bragg peak is over half a perfect crystal's. Glassy ones have 0.15 to 0.4 of it, and some lie between.", "The hybrid's gaps of these glasses can miss those of real films by about 2 eV either way. Silica's is 9.9 eV against a measured 8.9 (Afanas'ev and Stesmans, 2000), and MgO's barriers on GaN are 2.3 eV for holes and 0.1 for electrons, against a measured 1.2 and 2.8 (Supardan and colleagues, 2019)."], "quench_ps": 13.8, "partly_crystallised": false, "density_g_cm3": 4.071, "optical_permittivity_zz": 3.639, "gap_ev": {"r2scan": 4.301, "hse06": 5.311, "dielectric_dependent_pbe0": 6.285, "dielectric_dependent_pbe0_with_vibrations": 6.092}, "cations": {"Ca": {"anions_around": 5.81, "median_bond_angstrom": 2.383}, "Zr": {"anions_around": 5.905, "median_bond_angstrom": 2.104}}, "largest_force_left_ev_angstrom": 0.03, "structure_from_learned_potential": {"lattice_angstrom": [[11.554, 0.0, 0.0], [0.0, 11.554, 0.0], [0.0, 0.0, 11.554]], "sites_fractional": [["Ca", 0.155, 0.1972, 0.2696], ["O", 0.5061, 0.9582, 0.7419], ["O", 0.4853, 0.3194, 0.1642], ["Ca", 0.5267, 0.8306, 0.9051], ["Zr", 0.6531, 0.9642, 0.1128], ["O", 0.0314, 0.2825, 0.643], ["O", 0.5375, 0.0461, 0.2371], ["Zr", 0.0817, 0.4898, 0.152], ["O", 0.3031, 0.4314, 0.2736], ["O", 0.0369, 0.5786, 0.7213], ["O", 0.2566, 0.2321, 0.4325], ["O", 0.2065, 0.673, 0.4656], ["O", 0.3961, 0.5373, 0.4583], ["O", 0.7064, 0.9114, 0.9606], ["Zr", 0.6423, 0.0367, 0.645], ["Ca", 0.9254, 0.55, 0.8941], ["Zr", 0.1996, 0.2081, 0.5869], ["O", 0.1021, 0.0623, 0.5792], ["Ca", 0.6619, 0.2373, 0.8966], ["Zr", 0.7196, 0.8602, 0.448], ["O", 0.5744, 0.7307, 0.425], ["Ca", 0.4144, 0.1162, 0.4144], ["Ca", 0.9293, 0.1334, 0.4974], ["Zr", 0.0594, 0.7665, 0.1558], ["O", 0.8709, 0.2304, 0.3144], ["O", 0.7122, 0.3193, 0.1571], ["O", 0.5738, 0.4572, 0.6672], ["Zr", 0.9383, 0.9961, 0.2473], ["O", 0.3399, 0.8979, 0.446], ["O", 0.2407, 0.8928, 0.7312], ["O", 0.5779, 0.1888, 0.7248], ["O", 0.0046, 0.6252, 0.0638], ["Ca", 0.8784, 0.7648, 0.6924], ["Ca", 0.3946, 0.5598, 0.8854], ["O", 0.5954, 0.1129, 0.0241], ["Zr", 0.87, 0.2359, 0.1281], ["O", 0.4032, 0.7211, 0.2692], ["O", 0.7262, 0.4257, 0.4768], ["O", 0.2703, 0.2926, 0.7264], ["Zr", 0.3185, 0.6711, 0.1116], ["Ca", 0.1906, 0.704, 0.68], ["O", 0.7457, 0.5065, 0.9762], ["Ca", 0.3851, 0.4278, 0.6234], ["Ca", 0.3729, 0.9193, 0.2199], ["Zr", 0.2123, 0.5066, 0.4012], ["Zr", 0.3779, 0.9234, 0.6302], ["O", 0.0435, 0.8236, 0.595], ["Ca", 0.3898, 0.151, 0.8077], ["O", 0.9662, 0.8983, 0.099], ["O", 0.5481, 0.403, 0.9265], ["Zr", 0.6563, 0.3129, 0.5902], ["Zr", 0.6206, 0.4464, 0.0859], ["Ca", 0.6916, 0.145, 0.3419], ["Ca", 0.678, 0.5952, 0.5544], ["O", 0.7048, 0.8366, 0.26], ["O", 0.397, 0.746, 0.6208], ["O", 0.6477, 0.5487, 0.2373], ["O", 0.5725, 0.9865, 0.498], ["O", 0.3863, 0.0086, 0.9979], ["O", 0.9859, 0.8548, 0.8312], ["O", 0.011, 0.8238, 0.3121], ["O", 0.9138, 0.0793, 0.7406], ["O", 0.8584, 0.2012, 0.947], ["O", 0.1358, 0.0638, 0.8582], ["O", 0.055, 0.057, 0.3535], ["O", 0.5341, 0.2709, 0.4672], ["O", 0.7466, 0.9002, 0.6248], ["O", 0.2174, 0.8315, 0.1238], ["Zr", 0.0647, 0.9688, 0.7287], ["O", 0.1638, 0.3357, 0.1263], ["O", 0.7846, 0.6013, 0.7378], ["Zr", 0.3877, 0.7152, 0.4536], ["Zr", 0.5844, 0.7123, 0.2421], ["O", 0.8227, 0.9899, 0.3926], ["O", 0.0339, 0.3648, 0.8624], ["Zr", 0.4399, 0.1409, 0.0997], ["O", 0.7409, 0.1615, 0.5535], ["O", 0.5578, 0.6491, 0.8433], ["O", 0.2724, 0.5323, 0.7435], ["O", 0.813, 0.7198, 0.4874], ["O", 0.9344, 0.3995, 0.1364], ["O", 0.3431, 0.7358, 0.9535], ["O", 0.7722, 0.3351, 0.7486], ["Ca", 0.2364, 0.9074, 0.9396], ["Ca", 0.4987, 0.4158, 0.3414], ["O", 0.2392, 0.5271, 0.0344], ["O", 0.0408, 0.496, 0.3365], ["Zr", 0.9179, 0.2492, 0.7802], ["O", 0.1743, 0.6334, 0.2239], ["Ca", 0.8863, 0.9868, 0.9409], ["O", 0.7905, 0.0641, 0.1651], ["Ca", 0.1339, 0.2149, 0.9761], ["Ca", 0.9987, 0.6859, 0.451], ["Zr", 0.6584, 0.5192, 0.8186], ["Ca", 0.8353, 0.4248, 0.315], ["O", 0.0137, 0.1316, 0.1325], ["O", 0.3187, 0.1063, 0.2257], ["O", 0.3369, 0.2504, 0.992], ["O", 0.4536, 0.5463, 0.0982], ["Ca", 0.1379, 0.9154, 0.4493], ["O", 0.3424, 0.0956, 0.6126], ["O", 0.1886, 0.4222, 0.5484], ["Zr", 0.3344, 0.3907, 0.1036], ["Zr", 0.1282, 0.4347, 0.7219], ["O", 0.5319, 0.8191, 0.1115]]}, "structure_after_r2scan": {"lattice_angstrom": [[11.625, 0.143, 0.037], [0.143, 11.633, 0.209], [0.037, 0.209, 11.364]], "sites_fractional": [["Ca", 0.1497, 0.1929, 0.2695], ["O", 0.5034, 0.9584, 0.7481], ["O", 0.4843, 0.3165, 0.1699], ["Ca", 0.5369, 0.8283, 0.9075], ["Zr", 0.6561, 0.9677, 0.1121], ["O", 0.0315, 0.285, 0.6391], ["O", 0.5418, 0.0508, 0.2379], ["Zr", 0.087, 0.4885, 0.1561], ["O", 0.2996, 0.4373, 0.271], ["O", 0.0389, 0.5787, 0.7214], ["O", 0.2477, 0.2285, 0.4308], ["O", 0.2068, 0.6804, 0.4695], ["O", 0.3924, 0.5397, 0.4581], ["O", 0.7114, 0.9143, 0.9599], ["Zr", 0.6384, 0.0364, 0.6472], ["Ca", 0.9282, 0.5399, 0.9035], ["Zr", 0.1952, 0.205, 0.589], ["O", 0.1009, 0.0614, 0.5764], ["Ca", 0.6625, 0.238, 0.8946], ["Zr", 0.7149, 0.8639, 0.4503], ["O", 0.5749, 0.7307, 0.4276], ["Ca", 0.4124, 0.1221, 0.4137], ["Ca", 0.923, 0.1249, 0.4981], ["Zr", 0.0583, 0.7653, 0.1565], ["O", 0.8798, 0.2275, 0.3121], ["O", 0.7144, 0.3166, 0.1657], ["O", 0.5738, 0.4609, 0.6667], ["Zr", 0.9376, 0.9937, 0.2469], ["O", 0.3407, 0.8962, 0.4461], ["O", 0.2387, 0.8912, 0.7297], ["O", 0.577, 0.1887, 0.7264], ["O", 0.0049, 0.6261, 0.0687], ["Ca", 0.8757, 0.7651, 0.6994], ["Ca", 0.3998, 0.5682, 0.8786], ["O", 0.5879, 0.1101, 0.015], ["Zr", 0.8778, 0.2397, 0.1224], ["O", 0.4071, 0.7197, 0.2677], ["O", 0.7184, 0.4217, 0.4667], ["O", 0.2646, 0.2851, 0.7312], ["Zr", 0.3186, 0.6674, 0.1145], ["Ca", 0.1903, 0.7027, 0.6858], ["O", 0.7486, 0.4965, 0.9762], ["Ca", 0.3867, 0.4163, 0.6218], ["Ca", 0.3696, 0.9197, 0.2137], ["Zr", 0.2142, 0.5162, 0.3994], ["Zr", 0.3808, 0.9219, 0.6309], ["O", 0.04, 0.8244, 0.5989], ["Ca", 0.3969, 0.1457, 0.8095], ["O", 0.9677, 0.9005, 0.0985], ["O", 0.5522, 0.4036, 0.9267], ["Zr", 0.6503, 0.3123, 0.589], ["Zr", 0.6208, 0.4443, 0.087], ["Ca", 0.6961, 0.155, 0.3265], ["Ca", 0.6833, 0.5914, 0.5487], ["O", 0.7071, 0.8387, 0.2615], ["O", 0.3984, 0.7438, 0.627], ["O", 0.6466, 0.5529, 0.2313], ["O", 0.5638, 0.9812, 0.5054], ["O", 0.3758, 0.0153, 0.006], ["O", 0.981, 0.8553, 0.8337], ["O", 0.0098, 0.8201, 0.3148], ["O", 0.9119, 0.0834, 0.7327], ["O", 0.8544, 0.2031, 0.9441], ["O", 0.1261, 0.0609, 0.8591], ["O", 0.0526, 0.0494, 0.3517], ["O", 0.5118, 0.287, 0.4836], ["O", 0.7471, 0.9041, 0.6284], ["O", 0.2162, 0.8281, 0.1241], ["Zr", 0.0623, 0.9665, 0.7285], ["O", 0.1685, 0.334, 0.1236], ["O", 0.789, 0.5957, 0.7345], ["Zr", 0.3876, 0.7161, 0.4579], ["Zr", 0.5888, 0.7169, 0.244], ["O", 0.8183, 0.9899, 0.3907], ["O", 0.0328, 0.3603, 0.8611], ["Zr", 0.4394, 0.1437, 0.1027], ["O", 0.7283, 0.1602, 0.5423], ["O", 0.5669, 0.6504, 0.8457], ["O", 0.2735, 0.5254, 0.7449], ["O", 0.8112, 0.7243, 0.4931], ["O", 0.9407, 0.4006, 0.13], ["O", 0.3497, 0.7383, 0.9557], ["O", 0.7703, 0.3324, 0.7407], ["Ca", 0.2393, 0.909, 0.9395], ["Ca", 0.4967, 0.4237, 0.3411], ["O", 0.2373, 0.5316, 0.0344], ["O", 0.0408, 0.4935, 0.3375], ["Zr", 0.9185, 0.2498, 0.776], ["O", 0.1751, 0.6323, 0.2297], ["Ca", 0.8884, 0.992, 0.9403], ["O", 0.792, 0.0686, 0.159], ["Ca", 0.1454, 0.2151, 0.9693], ["Ca", 0.9964, 0.6865, 0.4626], ["Zr", 0.6621, 0.5171, 0.816], ["Ca", 0.843, 0.4212, 0.3141], ["O", 0.0165, 0.1326, 0.1266], ["O", 0.3188, 0.1064, 0.2296], ["O", 0.3435, 0.2563, 0.9879], ["O", 0.4522, 0.5411, 0.094], ["Ca", 0.1398, 0.9093, 0.4503], ["O", 0.3417, 0.0928, 0.614], ["O", 0.1913, 0.4235, 0.5466], ["Zr", 0.3359, 0.3912, 0.1002], ["Zr", 0.1305, 0.433, 0.7203], ["O", 0.5373, 0.8279, 0.112]]}, "run_times": ["r²SCAN and HSE06 on the channel's crystal in our DFT code (8 atoms): 8 s on 16 vCPUs (Intel Xeon).", "melt, quench and vibrations of the glass with PET-MAD, 6 runs (105 atoms): 1,659 to 1,747 s each on 4 vCPUs (AMD EPYC).", "r²SCAN relaxation of the glass in our DFT code, 6 runs (105 atoms): 138 to 1,186 s each on 16 vCPUs (AMD EPYC, Intel Xeon).", "levels of the glass in our DFT code, once with HSE06 and twice with dielectric-dependent PBE0, 6 runs (105 atoms): 215 to 471 s each on 16 vCPUs (AMD EPYC, Intel Xeon).", "melt and quench of the insulator on the channel with PET-MAD, 10 runs (275 atoms): 671 to 1,191 s each on 16 vCPUs (AMD EPYC, Intel Xeon).", "r²SCAN relaxation of the stack in our DFT code, 10 runs (371 atoms): 197 to 833 s each on 16 vCPUs (AMD EPYC, Intel Xeon)."]}